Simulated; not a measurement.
{"formula": "HfCuAu", "space_group": "P4/mmm", "property": "plasma frequency and Fermi velocity", "method": {"name": "r²SCAN", "program": "The DFT code and BoltzTraP2 26.3.1", "known_error": "In our tests on 28 metals, its plasma frequencies missed the measured ones by 13% in the median and were mostly too high, most of all in the magnets Fe and FeSn, at 1.7 and 2.6 times the measured."}, "notes": ["BoltzTraP2 interpolated the bands from 480 irreducible k-points. The sums over the Fermi surface are at 300 K, without spin–orbit coupling. The plasma frequency is Drude's, unscreened. All electrons are taken to have one mean free path λ, which isn't calculated. Correlations that make electrons heavier are left out.", "These are the figures of the magnetic order that is given, and can change much with that order."], "caution": "The crystal's structure or ground state is in some doubt; see the notes after the results.", "structure": {"cell": {"a": 3.404, "c": 8.638}, "sites": [["Hf", "1a", 0, 0, 0], ["Hf", "1d", 0.5, 0.5, 0.5], ["Cu", "2g", 0, 0, 0.3375], ["Au", "2h", 0.5, 0.5, 0.1804]], "relaxed_in": "r²SCAN", "starting_structure": "a calculated one from the Open Quantum Materials Database"}, "values": {"plasma_frequency_eV": 3.14, "rms_fermi_velocity_1e5_m_per_s": 4.53, "resistivity_times_mean_free_path_1e-16_ohm_m2": 24.7, "lowest_plasma_frequency_eV": 2.46, "highest_plasma_frequency_eV": 3.43, "resistivity_times_mean_free_path_along_best_axis_1e-16_ohm_m2": 20.9, "resistivity_times_mean_free_path_along_worst_axis_1e-16_ohm_m2": 39.2, "spin_polarisation_of_current_percent": 10}, "ground_state": {"method": "r²SCAN", "program": "dft", "energy_above_hull_meV_per_atom": 66, "magnetic_order": "ferrimagnetic", "kind_of_order_is_decided_in_this_method": false}, "notes_on_the_results": {"notes": ["The plasma frequency is 3.43 eV in the ab plane and 2.46 along c, with a root mean square of 3.14.", "The resistivity times λ is 20.9 × 10⁻¹⁶ Ω m² in the ab plane and 39.2 along c, with a harmonic mean of 24.7.", "The mean plasma frequency is 2.33 eV for the spin of the positive moments and 2.10 eV for the spin of the negative moments, which add in squares. In these sums the two spins have 0.14 and 0.17 states per eV and atom, with root-mean-square velocities of 5.02 and 4.08 × 10⁵ m/s. With one relaxation time, the current's spin polarisation is 10%, in favour of the spin of the positive moments.", "The remaining notes are on the crystal's structure and ground state.", "The magnetic order is undecided, since a rougher run with opposed spins, which are slight within the atomic spheres, ended near or below parallel spins and wasn't followed up. DFT often gives a metal weak moments that the real one lacks, so this one's may not be real."]}, "run_times": {"this_property": ["r²SCAN single point with band energies (6 atoms, 800 k-points, bands at 84 k-points, spin-polarised): 33 s on 4 vCPUs (Intel Xeon).", "r²SCAN single point with band energies, 4 runs (6 atoms, 800 k-points, spin-polarised): from 9 s (bands at 192 k-points) to 19 s (bands at 320 k-points) on 16 vCPUs (AMD EPYC), summing to 60 s.", "BoltzTraP2, band interpolation and Boltzmann transport, 3 runs (6 atoms, 8 bands): from 7 s (480 irreducible k-points) to 8 s (192 irreducible k-points) on 4 vCPUs (Intel Xeon), summing to 23 s.", "Together these used 20 vCPU-minutes."]}}